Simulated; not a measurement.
{"formula": "CuPt2S4", "space_group": "P2/m", "property": "band gap's change with temperature", "method": {"name": "the non-adiabatic theory of Allen, Heine and Cardona, with r²SCAN's electrons and harmonic phonons from displaced atoms in a supercell, and a learned potential's thermal expansion", "program": "VASP 6.6.1, with our DFT code for the Born charges, the electronic permittivity and the expansion's effect on the gap; UPET 0.3.1 for the learned potentials; phonopy 4.13.0 to test the phonons; and our own scripts for the force constants, the longest polar waves, Fröhlich's estimate and the expansion", "known_error": "In our tests on tetrahedral group IV, III–V and II–VI semiconductors, 12 slopes near 300 K were typically 12% off measurement, mostly too gentle, and 15 zero-point shifts 40% off (most against the values in Miglio et al., arXiv:2011.12765), mostly too large in size, but other crystals may err far more: in LiH the method missed nearly all of the gap's measured fall from 0 to 300 K."}, "notes": ["Each shift, and each change of the cell, is from the static crystal, whose atoms are at rest. A band edge's shift is positive upward in energy. The edges' wave vectors are the ground state's, and a real or warm crystal may order its valleys otherwise. Excitons, spin–orbit coupling and the phonons' anharmonicity are left out.", "The thermal expansion is by the quasi-harmonic approximation to first order, in the learned potential PET-OMAD, on a structure that the potential relaxed and DFT didn't. Its strains are put on the cell that is given, and DFT gives their effect on the gap.", "Such potentials' expansions are typically 10 to 20% off measurement, and sometimes far more, and they often err on which axis expands more.", "The phonons were calculated in one supercell, of 56 atoms and with one wave vector for its electrons, and interpolated to a mesh of 12×12×12, with a correction for longer polar waves.", "With Pt, spin–orbit coupling can change an edge and its shift.", "The real gap of some compounds of Cu widens with warming. If this is such a crystal, even the slope's sign may be wrong. After our tests, and with our DFT code, this method gave PbTe +0.03 meV/K in all and −0.08 at a fixed lattice, against a measured +0.3 to +0.5 (quoted in arXiv:1809.02643).", "Fröhlich's binding, αħω, is what the field of the polar phonons alone would give a carrier at its band edge, and is only for comparison. Its mass is the square of the mean of √m over directions and over the edge's bands, a polar phonon's energy from the edge.", "A band edge's k is in the reciprocal vectors of the cell that is given.", "The gap at 300 K is the ground state's gap without spin–orbit coupling plus the shift, so it has that gap's error.", "The remaining notes are on the crystal's structure and ground state.", "r²SCAN puts Cu's and Ag's filled d levels too high, so such a compound's gap is typically 0.6 to 1.1 eV too narrow, and can close."], "caution": "Some of these results are doubtful; see the notes after them.", "values": {"slope_at_300_K_meV_per_K": -0.15, "zero_point_shift_meV": -39, "shift_at_300_K_meV": -62, "change_from_0_to_300_K_meV": -23, "band_gap_at_300_K_in_r²SCAN_eV": 0.2, "by_vibrations_at_a_fixed_lattice": {"slope_at_300_K_meV_per_K": -0.08, "zero_point_shift_meV": -25, "shift_at_300_K_meV": -35}, "by_thermal_expansion": {"slope_at_300_K_meV_per_K": -0.07, "zero_point_shift_meV": -14, "shift_at_300_K_meV": -27}, "valence_edge_at_a_fixed_lattice": {"at": "the zone-boundary point k = (0, 0.5, 0)", "slope_at_300_K_meV_per_K": 0.0, "zero_point_shift_meV": 8, "shift_at_300_K_meV": 4}, "conduction_edge_at_a_fixed_lattice": {"at": "the zone-boundary point k = (0.5, 0, −0.5)", "slope_at_300_K_meV_per_K": -0.08, "zero_point_shift_meV": -17, "shift_at_300_K_meV": -31}, "frohlich_coupling": {"hole": 0.068, "electron": 0.038}, "frohlich_binding_meV": {"hole": 2, "electron": 1}, "frohlich_mass_m_e": {"hole": 0.85, "electron": 0.29}, "mean_electronic_permittivity": 17.0, "mean_static_permittivity": 17.9, "mean_polar_phonon_meV": 26, "mean_phonon_meV": 29, "rms_displacement_along_one_axis_pm": {"S": {"0 K": 4.5, "300 K": 7.4}, "Cu": {"0 K": 5.0, "300 K": 10.9}, "Pt": {"0 K": 2.8, "300 K": 6.4}}, "volume_change_in_a_learned_potential_percent": {"0 K": 0.42, "300 K": 0.81}, "axes_change_at_300_K_in_a_learned_potential_percent": {"a": 0.36, "b": 0.43, "c": -0.23}}, "structure": {"cell": {"a": 6.23, "b": 6.931, "c": 6.417, "beta": 115.22}, "sites": [["Cu", "2m", 0.1612, 0, 0.3577], ["Pt", "1b", 0, 0.5, 0], ["Pt", "1h", 0.5, 0.5, 0.5], ["Pt", "2j", 0.5, 0.2484, 0], ["S", "2m", 0.2468, 0, 0.755], ["S", "2n", 0.2366, 0.5, 0.783], ["S", "4o", 0.2834, 0.2676, 0.2308]], "relaxed_in": "r²SCAN", "starting_structure": "a calculated one from the Materials Project"}, "ground_state": {"method": "r²SCAN", "program": "our DFT code", "energy_above_hull_meV_per_atom": 0, "band_gap_eV": 0.26, "band_gap_with_spin_orbit_eV": 0.33, "magnetic_order": "none"}, "notes_on_the_results": {"notes": ["A second learned potential, PET-MAD, gives its own expansion, likewise of a structure that it relaxed, which moves the gap by −16 meV at 0 K and −31 meV at 300 K, with a slope of −0.080 meV/K.", "Halving that mesh moves the shifts at 0 and 300 K by 1 and 0 meV, and the slope by 0.00 meV/K.", "The gap is narrower than any on which the supercell's one wave vector has been tested, so that may screen the vibrations wrongly.", "In VASP's runs for the vibrations, the gap between the wave vectors of the ground state's edges is 0.26 eV before any shift."]}, "run_times": {"this_property": ["Our DFT code, r²SCAN DFPT permittivity and Born charges with their ground state (14 atoms, 168 k-points, further k-points of its own for the field's response): 3.0 min on 16 vCPUs (AMD EPYC).", "The learned potential PET-OMAD, relaxation, and quasi-harmonic phonons in supercells (14-atom unit cell): 3.4 min on 4 vCPUs (Intel Xeon).", "Our DFT code, r²SCAN single point, 7 runs (14 atoms, 168 k-points): 6 to 15 s each on 16 vCPUs, summing to 65 s.", "Our DFT code, r²SCAN single point with band energies, 7 runs (14 atoms, 90 k-points, bands at 182 k-points): 11 to 25 s each on 16 vCPUs, summing to 1.9 min.", "Our DFT code, r²SCAN single point with band energies, 3 runs (14 atoms, 90 k-points): from 21 s (bands at 17 k-points) to 38 s (bands at 27 k-points) on 4 vCPUs (Intel Xeon), summing to 89 s.", "The learned potential PET-MAD, relaxation, and quasi-harmonic phonons in supercells (14-atom unit cell): 3.5 min on 4 vCPUs (Intel Xeon)."]}}